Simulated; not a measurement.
{"material": "amorphous Si₆₃Ti₂₅B₁₂ oxide", "nominal_atomic_percent": {"B": 4.08, "O": 65.99, "Si": 21.43, "Ti": 8.5}, "how_its_cells_were_made": "The learned potential PET-MAD-S 1.6 cooled 6 melts of about 100 atoms (starting temperature 4200 to 4500 K) at 110 to 120 K/ps, with its pressure corrected to DFT's, to 45% of their starting temperature, and then to 300 K in a few ps. VASP, in r²SCAN+rVV10 without spin, then relaxed each glass's atoms and volume at 0 K. Springs kept the hot anions from pairing. So fast a quench leaves more disorder than a real glass has, and the composition may really crystallise or unmix.", "cell": "Number 3 of 6. One cell's values scatter about the glass's.", "atoms_in_the_cell": {"B": 4, "O": 66, "Si": 21, "Ti": 9}, "structure": {"method": "A learned potential's quench, last relaxed in r²SCAN+rVV10 by our DFT code.", "cubic_cell_side_angstrom": 11.448, "positions_angstrom": {"B": [[4.25, 7.71, 9.4], [10.28, 9.61, 2.09], [8.06, 10.43, 7.99], [8.55, 2.92, 6.41]], "O": [[6.73, 2.44, 2.95], [7.36, 7.25, 10.08], [2.64, 6.71, 4.1], [2.09, 2.43, 2.87], [7.43, 9.22, 4.68], [6.18, 5.3, 11.3], [3.35, 10.31, 7.31], [7.98, 6.75, 7.24], [4.83, 8.56, 6.09], [9.94, 7.23, 9.02], [0.01, 5.74, 2.31], [4.9, 0.69, 2.33], [4.14, 5.94, 1.51], [4.74, 9.73, 3.4], [7.67, 10.82, 6.76], [9.84, 8.44, 6.57], [10.42, 10.17, 9.7], [8.35, 2.52, 5.11], [6.36, 1.66, 0.39], [8.18, 9.14, 8.41], [1.85, 4.57, 0.76], [3.29, 11.03, 9.84], [10.86, 4.9, 8.48], [8.8, 0.55, 0.11], [9.12, 6.54, 4.45], [8.42, 3.09, 0.83], [6.02, 5.21, 6.21], [10.99, 4.45, 5.33], [10.54, 1.29, 9.26], [5.55, 7.02, 3.77], [3.46, 7.78, 8.28], [9.79, 1.73, 2.64], [9.42, 10.95, 4.76], [7.26, 9.75, 10.97], [1.55, 5.9, 6.47], [8.07, 2.33, 9.8], [3.15, 10.46, 1.33], [4.1, 6.68, 10.31], [2.78, 11.44, 3.73], [6.68, 5.05, 8.74], [10.95, 3.53, 1.01], [0.77, 0.05, 10.99], [6.9, 0.39, 4.53], [9.78, 9.47, 0.84], [5.72, 7.81, 0.56], [5.81, 2.63, 5.46], [4.6, 3.23, 1.62], [8.3, 11.41, 8.92], [9.0, 1.98, 7.29], [3.94, 3.74, 6.89], [9.95, 8.74, 3.07], [2.8, 1.8, 0.15], [5.22, 8.67, 9.57], [1.1, 11.25, 8.38], [11.22, 5.79, 11.01], [8.34, 4.19, 6.83], [3.2, 1.4, 7.93], [11.08, 10.7, 2.43], [0.14, 7.24, 4.7], [4.36, 4.5, 4.31], [8.82, 5.16, 10.26], [2.84, 1.99, 5.38], [1.37, 3.15, 7.25], [2.17, 8.39, 6.06], [0.53, 1.08, 4.52], [9.34, 4.26, 3.0]], "Si": [[9.63, 3.14, 1.87], [10.24, 5.77, 9.71], [5.02, 4.03, 5.72], [6.42, 8.45, 10.67], [4.99, 6.38, 0.23], [3.47, 8.75, 6.97], [5.65, 2.02, 1.81], [7.25, 5.31, 7.25], [7.27, 5.63, 10.13], [11.44, 11.4, 9.56], [3.9, 10.92, 2.69], [6.94, 2.01, 4.49], [9.0, 1.46, 8.8], [7.87, 10.71, 5.17], [9.01, 7.85, 7.84], [2.73, 11.36, 8.35], [7.89, 1.89, 11.36], [2.07, 1.38, 4.11], [1.63, 7.06, 5.33], [0.28, 4.97, 0.89], [2.83, 2.56, 6.88]], "Ti": [[2.8, 3.12, 1.35], [2.52, 0.04, 11.39], [9.0, 10.32, 10.9], [9.91, 8.08, 4.76], [4.13, 6.01, 3.35], [10.54, 0.45, 3.64], [0.38, 4.61, 6.93], [5.66, 8.65, 4.49], [10.44, 5.4, 3.84]]}}, "density": {"method": "The volume that VASP's r²SCAN+rVV10 gave after the learned potential's quench.", "known_error": "It was 4% from the measured density (root mean square) in 45 oxide glasses and dense films.", "g_per_cm3": 2.35}, "thermal_conductivity": {"method": "Calculated by the harmonic theory of Allen and Feldman, in r²SCAN+rVV10 without spin, by our plane-wave PAW DFT code. That relaxed the cell's atoms again at its volume, to 0.003 eV/Å, and found its force constants by perturbation theory, at 500 eV and Γ. They were interpolated to 4×4×4 wavevectors, with the long-ranged forces of the Born charges. A mode's diffusivity sums its couplings to the others by the heat flux, and we gave that sum's delta function a Gaussian's standard deviation of 1.5 meV, which is four spacings of the lower half of the modes. The modes have Bose–Einstein statistics, and the structure is frozen at every temperature. Anharmonicity, the long free paths of sound waves, any electrons' heat and a film's interfaces are left out.", "known_error": "It usually reads low, and it failed its check on films. For about 55 bulk oxide glasses at room temperature, it gave a median 0.8 of the measured value, and 0.65 to 1.1 for eight in ten. About a quarter of those were measured as diffusivities, which we multiplied by our own heat capacities. For 19 oxide and nitride films the median was 0.8 too, but that range was 0.5 to 1.6, and it predicted the changes between one laboratory's films no better than assuming none. In–Zn and In–Ga–Zn oxides read 0.45 to 0.75, and no oxide of Hf or Zr could be checked. Other temperatures are nearly unchecked, and the cold values can be much lower still, as Si₃N₄'s was at 100 K.", "cautions": ["Some of these results are doubtful; see the notes after them."], "at_300_k_w_per_m_k": 0.766, "along_x_y_and_z_at_300_k_w_per_m_k": [0.727, 0.686, 0.885], "by_temperature_w_per_m_k": {"100 K": 0.416, "150 K": 0.551, "200 K": 0.644, "250 K": 0.712, "300 K": 0.766, "400 K": 0.842, "500 K": 0.891, "600 K": 0.923}, "notes_on_the_results": {"cautions": ["In this cell, some interpolated modes away from Γ are imaginary, and are left out."]}}, "dielectric_response": {"method": "Perturbation theory in r²SCAN+rVV10 by our DFT code, on a shifted 2×2×2 mesh, with the ions' part from the harmonic modes at Γ. One soft mode can dominate that part in a cell.", "known_error": "These weren't themselves checked against measurements. In 356 oxide cells both constants were a median 2% above those of a method in VASP, whose static constant erred by about 25% against measured oxides. That one was 1.6 to 1.8 times too high for five of nine films with much La or Zr, and only 0.4 to 0.6 of the four highest measured constants, those of Nb₂O₅, SrTa₂O₆, LaLuO₃ and a bismuth borate.", "electronic_dielectric_constant": 2.53, "static_dielectric_constant": 5.01, "mean_born_charges_e": {"B": 2.47, "O": -1.78, "Si": 3.46, "Ti": 3.85}}, "run_times": ["r²SCAN+rVV10 relaxation, perturbation theory with a field and Allen–Feldman sums in our DFT code (100 atoms): 441 s on 16 vCPUs (AMD EPYC)."]}